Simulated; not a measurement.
{"material": "amorphous Sn₆₅In₃₅ oxide", "family": "amorphous oxide semiconductors", "design": {"base": "In", "second": "Sn", "second_percent": 65, "third": null, "third_percent": 0, "fourth": null, "fourth_percent": 0}, "nominal_atomic_percent": {"In": 12.39, "O": 64.6, "Sn": 23.01}, "method": "One cell of this glass, which learned potentials quenched from the melt and DFT then relaxed. One cell's values scatter about the glass's. Springs kept the hot anions from pairing. So fast a quench leaves more disorder than a real glass has, and the composition may really crystallise or unmix. VASP then calculated the cells in r²SCAN+rVV10 at one k-point, without spin. A cell counts as relaxed if no force is over 0.15 eV/Å. A learned potential proposes how the ions follow a strain or a field, and directions in which it slides are pinned. That can leave one cell's modulus a fifth too high. The moduli are Voigt's averages, an upper bound. Neighbours are counted within 1.32 times the cation's usual distance to its three nearest anions, and their means are over the cations. The mean bond length averages each kind of bond's median. The formation energy is from the elements' crystals and molecules, whose runs had their own cutoff and k-meshes, with no correction. The electrons' responses are plain r²SCAN's. The spectrum is of independent electrons on a finer mesh, with the empty bands raised by HSE06's shift. Tauc's line is fitted where α is 30,000 to 200,000 per cm, and no gap is given where it ends well below the cells' lowest transitions. The index is at 633 nm, from ε∞ in a finite field, with that spectrum's dispersion.", "check_against_measurements": {"summary": "Against measurements on dense films and bulk glasses of oxides and oxynitrides, this method's mean error, and its root-mean-square error in a change, were: density 1% low and 5% (45 cases); Young's modulus 18% low and 21% (29 cases); index 1% high and 3% (34 cases); dielectric constant κ 3% low and 37% (76 cases); Tauc gap 13% low and 23% (31 cases, and 1 with no value). Over amorphous materials of all sorts, they were 1% high and 2% for 50 bond lengths, and 1% high and 13% for 53 coordination numbers. No formation energy or thermal conductivity was compared.", "properties": {"density": {"bar": "met", "least_change_taken_as_resolved": "12%"}, "Young's modulus": {"bar": "missed, with an error in a change of 21% (23% among films), against a bar of 11% and 64% for predicting no change", "least_change_taken_as_resolved": "26%"}, "refractive index": {"bar": "missed, with an error in a change of 4.1% among films, against a bar of 3.5% and 19% for predicting no change", "least_change_taken_as_resolved": "7%"}, "dielectric constant κ": {"bar": "missed, with an error in a change of 37% (45% among films), against a bar of 15% and 90% for predicting no change", "least_change_taken_as_resolved": "57%"}, "mean bond length": {"bar": "missed, with an error in a change of 2.7% among films, against a bar of 2% and 22% for predicting no change", "least_change_taken_as_resolved": "4%"}, "mean coordination number": {"bar": "missed, with an error in a change of 13% (15% among films), against a bar of 10% and 69% for predicting no change", "least_change_taken_as_resolved": "17%"}}}, "atoms_in_the_cell": {"In": 12, "O": 64, "Sn": 23}, "density_g_per_cm3": 6.534, "youngs_modulus_gpa": 100.936, "mean_coordination": 5.657, "mean_bond_length_angstrom": 2.089, "formation_energy_ev_per_atom": -1.731, "bulk_modulus_gpa": 106.461, "shear_modulus_gpa": 37.607, "failures": [], "structure_from_the_learned_potential": {"cubic_cell_side_angstrom": 10.948, "positions_angstrom": {"In": [[8.961, 8.829, 2.705], [6.247, 5.167, 10.006], [8.262, 4.455, 4.414], [4.809, 5.736, 5.985], [3.943, 5.306, 2.512], [8.645, 1.458, 5.762], [8.837, 5.714, 1.198], [2.197, 2.247, 3.794], [4.458, 1.176, 9.957], [7.073, 2.572, 8.643], [2.009, 9.545, 9.302], [0.301, 4.031, 6.516]], "O": [[6.708, 1.166, 4.59], [7.687, 7.213, 2.065], [6.865, 3.236, 10.616], [7.643, 9.234, 0.26], [10.888, 10.271, 8.933], [4.245, 10.304, 3.477], [9.371, 2.498, 4.098], [9.889, 10.665, 6.051], [4.8, 5.435, 8.378], [10.328, 7.615, 8.663], [3.64, 6.328, 4.406], [7.181, 9.988, 2.737], [2.879, 10.902, 10.625], [6.665, 5.775, 4.971], [1.828, 2.838, 7.456], [5.41, 7.508, 6.863], [2.415, 9.168, 5.052], [7.241, 3.265, 5.851], [2.127, 1.083, 2.017], [10.151, 2.277, 7.138], [1.368, 0.65, 4.991], [4.885, 9.503, 8.834], [7.326, 9.588, 6.155], [5.648, 8.357, 4.384], [0.112, 8.459, 6.137], [8.244, 7.403, 7.276], [10.7, 4.934, 8.548], [1.088, 3.836, 4.435], [10.888, 2.866, 1.704], [9.049, 0.465, 0.545], [6.466, 0.569, 9.792], [10.885, 5.816, 1.012], [7.465, 1.665, 2.02], [8.821, 7.886, 4.632], [2.188, 0.083, 7.737], [0.413, 1.775, 10.096], [5.041, 1.346, 1.14], [10.251, 8.704, 0.946], [2.64, 7.929, 8.066], [5.194, 9.754, 0.835], [1.98, 6.293, 2.488], [5.175, 4.76, 0.929], [5.129, 3.561, 3.386], [1.092, 6.022, 6.391], [10.047, 10.704, 3.179], [1.586, 7.808, 10.41], [4.997, 10.614, 6.305], [4.587, 7.318, 2.088], [3.778, 1.592, 4.938], [8.313, 9.726, 8.717], [3.15, 2.808, 10.201], [8.191, 6.117, 10.236], [10.01, 5.563, 3.52], [7.848, 4.274, 2.305], [9.479, 5.268, 6.075], [7.444, 1.031, 7.41], [7.43, 4.561, 8.247], [2.383, 5.23, 9.177], [4.153, 3.862, 6.242], [2.384, 3.718, 2.003], [5.551, 7.143, 10.308], [4.927, 2.38, 8.307], [2.401, 9.02, 2.124], [0.149, 8.161, 3.471]], "Sn": [[9.458, 9.772, 10.396], [7.093, 7.59, 5.624], [5.46, 2.659, 5.197], [3.432, 3.787, 8.312], [4.526, 7.518, 8.64], [6.449, 10.327, 7.922], [3.652, 8.216, 3.685], [6.211, 3.199, 1.632], [6.151, 8.003, 1.065], [0.655, 4.702, 2.62], [10.565, 6.777, 5.089], [3.548, 10.649, 1.604], [1.655, 2.414, 0.517], [6.864, 0.097, 0.868], [9.54, 9.07, 7.299], [1.114, 6.53, 8.5], [3.082, 10.889, 5.913], [0.34, 9.904, 4.639], [9.461, 1.531, 2.333], [6.071, 10.294, 4.461], [1.008, 7.659, 1.373], [0.61, 1.346, 8.195], [8.96, 5.836, 8.338]]}}, "structure_relaxed_by_dft": {"cubic_cell_side_angstrom": 10.926, "positions_angstrom": {"In": [[8.95, 8.806, 2.691], [6.219, 5.163, 9.989], [8.24, 4.438, 4.399], [4.817, 5.719, 5.995], [3.94, 5.295, 2.517], [8.624, 1.45, 5.744], [8.833, 5.681, 1.202], [2.204, 2.241, 3.788], [4.448, 1.158, 9.922], [7.075, 2.58, 8.615], [2.0, 9.531, 9.279], [0.285, 4.024, 6.493]], "O": [[6.692, 1.174, 4.578], [7.682, 7.188, 2.058], [6.86, 3.229, 10.589], [7.631, 9.198, 0.253], [10.861, 10.263, 8.908], [4.233, 10.298, 3.487], [9.35, 2.488, 4.078], [9.886, 10.655, 6.036], [4.762, 5.429, 8.37], [10.312, 7.637, 8.684], [3.644, 6.309, 4.418], [7.177, 9.971, 2.732], [2.862, 10.879, 10.612], [6.656, 5.763, 4.964], [1.807, 2.828, 7.437], [5.435, 7.495, 6.879], [2.421, 9.138, 5.064], [7.226, 3.265, 5.857], [2.104, 1.081, 2.01], [10.097, 2.286, 7.136], [1.372, 0.643, 4.974], [4.857, 9.498, 8.82], [7.33, 9.577, 6.137], [5.635, 8.341, 4.384], [0.111, 8.437, 6.127], [8.252, 7.396, 7.255], [10.658, 4.933, 8.539], [1.074, 3.818, 4.421], [10.845, 2.878, 1.677], [9.06, 0.445, 0.534], [6.46, 0.561, 9.78], [10.885, 5.802, 0.992], [7.456, 1.655, 1.999], [8.809, 7.864, 4.61], [2.192, 0.094, 7.723], [0.402, 1.777, 10.068], [5.014, 1.355, 1.139], [10.251, 8.68, 0.94], [2.625, 7.915, 8.033], [5.187, 9.736, 0.851], [1.977, 6.279, 2.511], [5.155, 4.757, 0.924], [5.118, 3.55, 3.384], [1.085, 6.009, 6.376], [10.047, 10.68, 3.161], [1.629, 7.788, 10.399], [4.999, 10.594, 6.3], [4.573, 7.304, 2.088], [3.771, 1.594, 4.947], [8.288, 9.71, 8.697], [3.14, 2.791, 10.167], [8.171, 6.115, 10.23], [9.98, 5.547, 3.489], [7.817, 4.254, 2.297], [9.451, 5.26, 6.048], [7.426, 1.03, 7.391], [7.389, 4.579, 8.221], [2.346, 5.195, 9.165], [4.12, 3.855, 6.23], [2.386, 3.712, 1.987], [5.534, 7.143, 10.287], [4.924, 2.37, 8.274], [2.395, 9.01, 2.136], [0.163, 8.138, 3.465]], "Sn": [[9.44, 9.72, 10.367], [7.089, 7.577, 5.612], [5.448, 2.662, 5.199], [3.415, 3.77, 8.288], [4.502, 7.511, 8.628], [6.434, 10.307, 7.903], [3.647, 8.194, 3.691], [6.184, 3.181, 1.619], [6.143, 7.98, 1.071], [0.655, 4.686, 2.606], [10.545, 6.76, 5.064], [3.541, 10.633, 1.61], [1.648, 2.408, 0.507], [6.857, 0.09, 0.856], [9.532, 9.068, 7.284], [1.102, 6.519, 8.483], [3.083, 10.866, 5.904], [0.348, 9.88, 4.629], [9.449, 1.522, 2.314], [6.068, 10.278, 4.447], [1.027, 7.641, 1.374], [0.589, 1.342, 8.165], [8.926, 5.838, 8.338]]}}, "run_times": ["melt and quench on the learned potential PET-MAD-S 1.6 (with VASP's single points, to correct its pressure), 6 runs (96 to 99 atoms): 2,116 to 5,377 s each on 16 vCPUs (AMD EPYC, Intel Xeon).", "r²SCAN+rVV10 relaxation in VASP, 6 runs (96 to 99 atoms): 454 to 3,779 s each on 16 vCPUs (AMD EPYC, Intel Xeon).", "r²SCAN response to a field in VASP, 4 runs (96 to 99 atoms): 1,849 to 3,554 s each on 16 vCPUs (AMD EPYC).", "r²SCAN+rVV10 force constants in VASP, 4 runs (96 to 99 atoms): 770 to 1,314 s each on 16 vCPUs (AMD EPYC).", "r²SCAN+rVV10 elastic constants in VASP, 6 runs (96 to 99 atoms): 1,200 to 2,790 s each on 16 vCPUs (AMD EPYC, Intel Xeon).", "HSE06 levels in VASP, 4 runs (96 to 99 atoms): 190 to 358 s each on 16 vCPUs (AMD EPYC, Intel Xeon).", "r²SCAN optical spectrum in VASP, 4 runs (96 to 99 atoms): 1,036 to 2,219 s each on 16 vCPUs (AMD EPYC, Intel Xeon)."]}